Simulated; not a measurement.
{"formula": "BaTi4O9", "space_group": "Pmmn", "property": "shifts of the vibrations at Γ with pressure", "method": {"name": "harmonic modes at Γ, from force constants by perturbation theory in r²SCAN, in cells with 2% less and more volume, with the shape and atoms relaxed", "program": "The DFT code, with our own scripts for the modes and their slopes", "known_error": "In our tests on 14 insulators without moments, half of 62 measured slopes, all under 10 cm⁻¹ per GPa, were met within 0.4, and nine in ten within 1.1."}, "notes": ["A Grüneisen parameter is −d ln ν/d ln V, and a slope is that times the frequency over the bulk modulus, both at zero pressure and 0 K.", "Under 50 cm⁻¹ neither a Grüneisen parameter nor a slope counts as a value, since a small error in the forces can change them much.", "In our tests, two codes' Grüneisen parameters differed by up to 0.15 for lines above 170 cm⁻¹, and mostly by up to 0.4 for those from 90 to 150, and none under 90 was compared. For a line near 90 cm⁻¹ that pressure softens fast, they were −5.9 and −4.4.", "Polar modes are taken at their transverse frequencies.", "The remaining notes are on the crystal's structure and ground state.", "In a wide-gap oxide of Ti, V, Nb, Ta, Mo or W, the gap in r²SCAN is typically 0 to 15% below the measured edge of absorption, by our tests."], "structure": {"origin_choice": 2, "cell": {"a": 3.786, "b": 14.571, "c": 6.323}, "sites": [["Ba", "2a", 0.25, 0.25, 0.2118], ["Ti", "4e", 0.25, 0.538, 0.695], ["Ti", "4e", 0.25, 0.6284, 0.248], ["O", "2b", 0.25, 0.75, 0.1604], ["O", "4e", 0.25, 0.0104, 0.3485], ["O", "4e", 0.25, 0.0994, 0.7593], ["O", "4e", 0.25, 0.5956, 0.938], ["O", "4e", 0.25, 0.6511, 0.5431]], "relaxed_in": "r²SCAN", "starting_structure": "a calculated one from the Materials Project"}, "values": {"highest_mode_slope_cm-1_per_GPa": 6.0, "highest_mode_gruneisen_parameter": 1.04, "least_gruneisen_parameter_of_modes_from_50_cm-1": -0.6, "modes": [{"frequency_cm-1": 48, "symmetry": "Ag", "allowed_in": "Raman", "gruneisen_parameter": null, "slope_cm-1_per_GPa": null, "kinetic_energy_and_motion": "Ba 92%"}, {"frequency_cm-1": 51, "symmetry": "B2g", "allowed_in": "Raman", "gruneisen_parameter": 6.6, "slope_cm-1_per_GPa": 2.2, "kinetic_energy_and_motion": "Ba 99%"}, {"frequency_cm-1": 58, "symmetry": "B2u", "allowed_in": "infrared", "gruneisen_parameter": -0.6, "slope_cm-1_per_GPa": -0.2, "kinetic_energy_and_motion": "O 40%, Ti 40%, Ba 20%"}, {"frequency_cm-1": 59, "symmetry": "Au", "allowed_in": "neither Raman nor infrared", "gruneisen_parameter": 1.2, "slope_cm-1_per_GPa": 0.5, "kinetic_energy_and_motion": "Ti 54%, O 46%"}, {"frequency_cm-1": 62, "symmetry": "B3u", "allowed_in": "infrared", "gruneisen_parameter": 6.7, "slope_cm-1_per_GPa": 2.7, "kinetic_energy_and_motion": "Ba 70%, O 16%"}, {"frequency_cm-1": 66, "symmetry": "B1u", "allowed_in": "infrared", "gruneisen_parameter": 7.0, "slope_cm-1_per_GPa": 3.1, "kinetic_energy_and_motion": "Ba 69%, O 18%"}, {"frequency_cm-1": 72, "symmetry": "B3g", "allowed_in": "Raman", "gruneisen_parameter": 2.9, "slope_cm-1_per_GPa": 1.4, "kinetic_energy_and_motion": "Ba 91%"}, {"frequency_cm-1": 85, "symmetry": "B2u", "allowed_in": "infrared", "gruneisen_parameter": 2.7, "slope_cm-1_per_GPa": 1.5, "kinetic_energy_and_motion": "Ba 49%, Ti 27%, O 24%"}, {"frequency_cm-1": 101, "symmetry": "B2g", "allowed_in": "Raman", "gruneisen_parameter": 4.8, "slope_cm-1_per_GPa": 3.2, "kinetic_energy_and_motion": "Ti 80%, O 20%"}, {"frequency_cm-1": 107, "symmetry": "B3g", "allowed_in": "Raman", "gruneisen_parameter": 0.4, "slope_cm-1_per_GPa": 0.3, "kinetic_energy_and_motion": "Ti 58%, O 39%"}, {"frequency_cm-1": 113, "symmetry": "Ag", "allowed_in": "Raman", "gruneisen_parameter": 1.2, "slope_cm-1_per_GPa": 0.9, "kinetic_energy_and_motion": "Ti 54%, O 40%"}, {"frequency_cm-1": 123, "symmetry": "B1g", "allowed_in": "Raman", "gruneisen_parameter": 2.4, "slope_cm-1_per_GPa": 1.9, "kinetic_energy_and_motion": "Ti 98%"}, {"frequency_cm-1": 134, "symmetry": "B3u", "allowed_in": "infrared", "gruneisen_parameter": 5.1, "slope_cm-1_per_GPa": 4.5, "kinetic_energy_and_motion": "Ti 68%, O 32%"}, {"frequency_cm-1": 145, "symmetry": "Au", "allowed_in": "neither Raman nor infrared", "gruneisen_parameter": 4.1, "slope_cm-1_per_GPa": 3.9, "kinetic_energy_and_motion": "Ti 88%"}, {"frequency_cm-1": 166, "symmetry": "B1u", "allowed_in": "infrared", "gruneisen_parameter": 0.8, "slope_cm-1_per_GPa": 0.9, "kinetic_energy_and_motion": "Ti 55%, O 44%"}, {"frequency_cm-1": 177, "symmetry": "Ag", "allowed_in": "Raman", "gruneisen_parameter": 1.01, "slope_cm-1_per_GPa": 1.2, "kinetic_energy_and_motion": "O 70%, Ti 29%"}, {"frequency_cm-1": 188, "symmetry": "B3g", "allowed_in": "Raman", "gruneisen_parameter": 0.85, "slope_cm-1_per_GPa": 1.1, "kinetic_energy_and_motion": "Ti 61%, O 36%"}, {"frequency_cm-1": 195, "symmetry": "B2g", "allowed_in": "Raman", "gruneisen_parameter": 1.23, "slope_cm-1_per_GPa": 1.6, "kinetic_energy_and_motion": "O 51%, Ti 49%"}, {"frequency_cm-1": 197, "symmetry": "B1g", "allowed_in": "Raman", "gruneisen_parameter": 1.29, "slope_cm-1_per_GPa": 1.7, "kinetic_energy_and_motion": "Ti 53%, O 47%"}, {"frequency_cm-1": 198, "symmetry": "B1u", "allowed_in": "infrared", "gruneisen_parameter": 0.32, "slope_cm-1_per_GPa": 0.4, "kinetic_energy_and_motion": "O 89%"}, {"frequency_cm-1": 210, "symmetry": "B3g", "allowed_in": "Raman", "gruneisen_parameter": 1.7, "slope_cm-1_per_GPa": 2.3, "kinetic_energy_and_motion": "O 56%, Ti 43%"}, {"frequency_cm-1": 214, "symmetry": "B3u", "allowed_in": "infrared", "gruneisen_parameter": -0.27, "slope_cm-1_per_GPa": -0.4, "kinetic_energy_and_motion": "O 81%, Ti 19%"}, {"frequency_cm-1": 215, "symmetry": "B2g", "allowed_in": "Raman", "gruneisen_parameter": -0.2, "slope_cm-1_per_GPa": -0.3, "kinetic_energy_and_motion": "O 79%, Ti 21%"}, {"frequency_cm-1": 225, "symmetry": "B2u", "allowed_in": "infrared", "gruneisen_parameter": 0.74, "slope_cm-1_per_GPa": 1.1, "kinetic_energy_and_motion": "O 60%, Ti 39%"}, {"frequency_cm-1": 233, "symmetry": "Ag", "allowed_in": "Raman", "gruneisen_parameter": 1.13, "slope_cm-1_per_GPa": 1.7, "kinetic_energy_and_motion": "O 53%, Ti 47%"}, {"frequency_cm-1": 252, "symmetry": "B2g", "allowed_in": "Raman", "gruneisen_parameter": 0.36, "slope_cm-1_per_GPa": 0.6, "kinetic_energy_and_motion": "O 60%, Ti 39%"}, {"frequency_cm-1": 252, "symmetry": "B1g", "allowed_in": "Raman", "gruneisen_parameter": 0.26, "slope_cm-1_per_GPa": 0.4, "kinetic_energy_and_motion": "O 64%, Ti 36%"}, {"frequency_cm-1": 252, "symmetry": "B2u", "allowed_in": "infrared", "gruneisen_parameter": 2.31, "slope_cm-1_per_GPa": 3.8, "kinetic_energy_and_motion": "O 63%, Ti 37%"}, {"frequency_cm-1": 256, "symmetry": "B3g", "allowed_in": "Raman", "gruneisen_parameter": 0.75, "slope_cm-1_per_GPa": 1.3, "kinetic_energy_and_motion": "O 49%, Ti 49%"}, {"frequency_cm-1": 259, "symmetry": "Au", "allowed_in": "neither Raman nor infrared", "gruneisen_parameter": 0.47, "slope_cm-1_per_GPa": 0.8, "kinetic_energy_and_motion": "O 86%"}, {"frequency_cm-1": 261, "symmetry": "B3u", "allowed_in": "infrared", "gruneisen_parameter": 0.09, "slope_cm-1_per_GPa": 0.1, "kinetic_energy_and_motion": "O 53%, Ti 46%"}, {"frequency_cm-1": 262, "symmetry": "Au", "allowed_in": "neither Raman nor infrared", "gruneisen_parameter": -0.42, "slope_cm-1_per_GPa": -0.7, "kinetic_energy_and_motion": "O 67%, Ti 33%"}, {"frequency_cm-1": 263, "symmetry": "B1g", "allowed_in": "Raman", "gruneisen_parameter": 0.36, "slope_cm-1_per_GPa": 0.6, "kinetic_energy_and_motion": "O 94%"}, {"frequency_cm-1": 267, "symmetry": "B3u", "allowed_in": "infrared", "gruneisen_parameter": 0.16, "slope_cm-1_per_GPa": 0.3, "kinetic_energy_and_motion": "O 98%"}, {"frequency_cm-1": 269, "symmetry": "B1u", "allowed_in": "infrared", "gruneisen_parameter": 1.94, "slope_cm-1_per_GPa": 3.4, "kinetic_energy_and_motion": "O 54%, Ti 46%"}, {"frequency_cm-1": 270, "symmetry": "B2g", "allowed_in": "Raman", "gruneisen_parameter": 0.42, "slope_cm-1_per_GPa": 0.8, "kinetic_energy_and_motion": "O 96%"}, {"frequency_cm-1": 277, "symmetry": "B3g", "allowed_in": "Raman", "gruneisen_parameter": 3.05, "slope_cm-1_per_GPa": 5.5, "kinetic_energy_and_motion": "O 62%, Ti 38%"}, {"frequency_cm-1": 278, "symmetry": "B2u", "allowed_in": "infrared", "gruneisen_parameter": 1.52, "slope_cm-1_per_GPa": 2.8, "kinetic_energy_and_motion": "Ti 60%, O 40%"}, {"frequency_cm-1": 285, "symmetry": "Ag", "allowed_in": "Raman", "gruneisen_parameter": 1.79, "slope_cm-1_per_GPa": 3.4, "kinetic_energy_and_motion": "Ti 51%, O 49%"}, {"frequency_cm-1": 291, "symmetry": "Ag", "allowed_in": "Raman", "gruneisen_parameter": 2.27, "slope_cm-1_per_GPa": 4.3, "kinetic_energy_and_motion": "O 69%, Ti 30%"}, {"frequency_cm-1": 308, "symmetry": "B1u", "allowed_in": "infrared", "gruneisen_parameter": 1.5, "slope_cm-1_per_GPa": 3.0, "kinetic_energy_and_motion": "O 73%, Ti 27%"}, {"frequency_cm-1": 312, "symmetry": "B2u", "allowed_in": "infrared", "gruneisen_parameter": 1.1, "slope_cm-1_per_GPa": 2.2, "kinetic_energy_and_motion": "O 81%, Ti 19%"}, {"frequency_cm-1": 314, "symmetry": "B1u", "allowed_in": "infrared", "gruneisen_parameter": 0.27, "slope_cm-1_per_GPa": 0.6, "kinetic_energy_and_motion": "O 90%"}, {"frequency_cm-1": 324, "symmetry": "B2u", "allowed_in": "infrared", "gruneisen_parameter": 1.01, "slope_cm-1_per_GPa": 2.1, "kinetic_energy_and_motion": "O 64%, Ti 36%"}, {"frequency_cm-1": 326, "symmetry": "Ag", "allowed_in": "Raman", "gruneisen_parameter": 1.02, "slope_cm-1_per_GPa": 2.2, "kinetic_energy_and_motion": "O 81%, Ti 19%"}, {"frequency_cm-1": 328, "symmetry": "B1u", "allowed_in": "infrared", "gruneisen_parameter": 1.59, "slope_cm-1_per_GPa": 3.4, "kinetic_energy_and_motion": "Ti 51%, O 48%"}, {"frequency_cm-1": 344, "symmetry": "B3g", "allowed_in": "Raman", "gruneisen_parameter": 0.74, "slope_cm-1_per_GPa": 1.7, "kinetic_energy_and_motion": "O 67%, Ti 32%"}, {"frequency_cm-1": 357, "symmetry": "Ag", "allowed_in": "Raman", "gruneisen_parameter": 1.2, "slope_cm-1_per_GPa": 2.8, "kinetic_energy_and_motion": "O 77%, Ti 23%; stretches Ti–O"}, {"frequency_cm-1": 379, "symmetry": "B3g", "allowed_in": "Raman", "gruneisen_parameter": 1.38, "slope_cm-1_per_GPa": 3.4, "kinetic_energy_and_motion": "O 80%, Ti 20%"}, {"frequency_cm-1": 419, "symmetry": "B1u", "allowed_in": "infrared", "gruneisen_parameter": 1.66, "slope_cm-1_per_GPa": 4.6, "kinetic_energy_and_motion": "O 64%, Ti 36%"}, {"frequency_cm-1": 421, "symmetry": "Ag", "allowed_in": "Raman", "gruneisen_parameter": 1.33, "slope_cm-1_per_GPa": 3.7, "kinetic_energy_and_motion": "O 75%, Ti 25%"}, {"frequency_cm-1": 426, "symmetry": "B3g", "allowed_in": "Raman", "gruneisen_parameter": 0.9, "slope_cm-1_per_GPa": 2.5, "kinetic_energy_and_motion": "O 90%"}, {"frequency_cm-1": 439, "symmetry": "Au", "allowed_in": "neither Raman nor infrared", "gruneisen_parameter": 2.75, "slope_cm-1_per_GPa": 7.9, "kinetic_energy_and_motion": "O 92%; stretches Ti–O"}, {"frequency_cm-1": 442, "symmetry": "Ag", "allowed_in": "Raman", "gruneisen_parameter": 0.95, "slope_cm-1_per_GPa": 2.8, "kinetic_energy_and_motion": "O 87%"}, {"frequency_cm-1": 442, "symmetry": "B3u", "allowed_in": "infrared", "gruneisen_parameter": 2.7, "slope_cm-1_per_GPa": 7.8, "kinetic_energy_and_motion": "O 92%; stretches Ti–O"}, {"frequency_cm-1": 444, "symmetry": "B2u", "allowed_in": "infrared", "gruneisen_parameter": 1.32, "slope_cm-1_per_GPa": 3.9, "kinetic_energy_and_motion": "O 71%, Ti 29%; stretches Ti–O"}, {"frequency_cm-1": 445, "symmetry": "B3g", "allowed_in": "Raman", "gruneisen_parameter": 0.94, "slope_cm-1_per_GPa": 2.8, "kinetic_energy_and_motion": "O 92%; stretches Ti–O"}, {"frequency_cm-1": 456, "symmetry": "B1g", "allowed_in": "Raman", "gruneisen_parameter": 2.81, "slope_cm-1_per_GPa": 8.4, "kinetic_energy_and_motion": "O 94%; stretches Ti–O"}, {"frequency_cm-1": 458, "symmetry": "B2g", "allowed_in": "Raman", "gruneisen_parameter": 2.76, "slope_cm-1_per_GPa": 8.3, "kinetic_energy_and_motion": "O 94%; stretches Ti–O"}, {"frequency_cm-1": 477, "symmetry": "B2u", "allowed_in": "infrared", "gruneisen_parameter": 0.68, "slope_cm-1_per_GPa": 2.1, "kinetic_energy_and_motion": "O 81%, Ti 19%"}, {"frequency_cm-1": 496, "symmetry": "Ag", "allowed_in": "Raman", "gruneisen_parameter": 1.13, "slope_cm-1_per_GPa": 3.7, "kinetic_energy_and_motion": "O 58%, Ti 42%; stretches Ti–O"}, {"frequency_cm-1": 504, "symmetry": "B1u", "allowed_in": "infrared", "gruneisen_parameter": 0.61, "slope_cm-1_per_GPa": 2.0, "kinetic_energy_and_motion": "O 68%, Ti 32%"}, {"frequency_cm-1": 524, "symmetry": "B2u", "allowed_in": "infrared", "gruneisen_parameter": 0.97, "slope_cm-1_per_GPa": 3.3, "kinetic_energy_and_motion": "O 84%, Ti 16%; stretches Ti–O"}, {"frequency_cm-1": 543, "symmetry": "B3g", "allowed_in": "Raman", "gruneisen_parameter": 0.92, "slope_cm-1_per_GPa": 3.3, "kinetic_energy_and_motion": "O 78%, Ti 22%; stretches Ti–O"}, {"frequency_cm-1": 558, "symmetry": "B1u", "allowed_in": "infrared", "gruneisen_parameter": 0.96, "slope_cm-1_per_GPa": 3.5, "kinetic_energy_and_motion": "O 94%"}, {"frequency_cm-1": 563, "symmetry": "B2u", "allowed_in": "infrared", "gruneisen_parameter": 0.6, "slope_cm-1_per_GPa": 2.2, "kinetic_energy_and_motion": "O 78%, Ti 21%; stretches Ti–O"}, {"frequency_cm-1": 580, "symmetry": "Au", "allowed_in": "neither Raman nor infrared", "gruneisen_parameter": 1.52, "slope_cm-1_per_GPa": 5.8, "kinetic_energy_and_motion": "O 97%; stretches Ti–O"}, {"frequency_cm-1": 580, "symmetry": "B3u", "allowed_in": "infrared", "gruneisen_parameter": 1.52, "slope_cm-1_per_GPa": 5.8, "kinetic_energy_and_motion": "O 97%; stretches Ti–O"}, {"frequency_cm-1": 585, "symmetry": "B3g", "allowed_in": "Raman", "gruneisen_parameter": 0.56, "slope_cm-1_per_GPa": 2.1, "kinetic_energy_and_motion": "O 77%, Ti 22%; stretches Ti–O"}, {"frequency_cm-1": 590, "symmetry": "B1u", "allowed_in": "infrared", "gruneisen_parameter": 0.72, "slope_cm-1_per_GPa": 2.8, "kinetic_energy_and_motion": "O 76%, Ti 24%; stretches Ti–O"}, {"frequency_cm-1": 599, "symmetry": "Ag", "allowed_in": "Raman", "gruneisen_parameter": 0.67, "slope_cm-1_per_GPa": 2.6, "kinetic_energy_and_motion": "O 72%, Ti 28%; stretches Ti–O"}, {"frequency_cm-1": 612, "symmetry": "Ag", "allowed_in": "Raman", "gruneisen_parameter": 0.74, "slope_cm-1_per_GPa": 3.0, "kinetic_energy_and_motion": "O 84%, Ti 16%; stretches Ti–O"}, {"frequency_cm-1": 634, "symmetry": "B1g", "allowed_in": "Raman", "gruneisen_parameter": 1.49, "slope_cm-1_per_GPa": 6.2, "kinetic_energy_and_motion": "O 98%; stretches Ti–O"}, {"frequency_cm-1": 634, "symmetry": "B2g", "allowed_in": "Raman", "gruneisen_parameter": 1.49, "slope_cm-1_per_GPa": 6.2, "kinetic_energy_and_motion": "O 98%; stretches Ti–O"}, {"frequency_cm-1": 640, "symmetry": "B1u", "allowed_in": "infrared", "gruneisen_parameter": 0.78, "slope_cm-1_per_GPa": 3.3, "kinetic_energy_and_motion": "O 68%, Ti 32%; stretches Ti–O"}, {"frequency_cm-1": 680, "symmetry": "B2u", "allowed_in": "infrared", "gruneisen_parameter": 1.41, "slope_cm-1_per_GPa": 6.3, "kinetic_energy_and_motion": "O 94%; stretches Ti–O"}, {"frequency_cm-1": 829, "symmetry": "B3g", "allowed_in": "Raman", "gruneisen_parameter": 1.0, "slope_cm-1_per_GPa": 5.4, "kinetic_energy_and_motion": "O 79%, Ti 21%; stretches Ti–O"}, {"frequency_cm-1": 844, "symmetry": "Ag", "allowed_in": "Raman", "gruneisen_parameter": 1.06, "slope_cm-1_per_GPa": 5.9, "kinetic_energy_and_motion": "O 83%, Ti 17%; stretches Ti–O"}, {"frequency_cm-1": 854, "symmetry": "B3g", "allowed_in": "Raman", "gruneisen_parameter": 1.12, "slope_cm-1_per_GPa": 6.3, "kinetic_energy_and_motion": "O 91%; stretches Ti–O"}, {"frequency_cm-1": 877, "symmetry": "B1u", "allowed_in": "infrared", "gruneisen_parameter": 0.99, "slope_cm-1_per_GPa": 5.7, "kinetic_energy_and_motion": "O 83%, Ti 17%; stretches Ti–O"}, {"frequency_cm-1": 882, "symmetry": "B2u", "allowed_in": "infrared", "gruneisen_parameter": 1.04, "slope_cm-1_per_GPa": 6.0, "kinetic_energy_and_motion": "O 89%; stretches Ti–O"}], "bulk_modulus_GPa": 152, "percent_change_of_axes_for_1_percent_of_volume": {"a": 0.21, "b": 0.38, "c": 0.41}}, "ground_state": {"method": "r²SCAN", "program": "dft", "energy_above_hull_meV_per_atom": 9, "magnetic_order": "none"}, "notes_on_the_results": {"notes": ["A separate calculation of its harmonic spectrum, by frozen waves, found no imaginary mode at its own wavevectors."]}, "run_times": {"this_property": ["r²SCAN relaxation in a fixed cell, 6 runs (28 atoms, 112 k-points): from 27 s (4 steps) to 46 s (7 steps) on 16 vCPUs (AMD EPYC), summing to 3.2 min.", "r²SCAN DFPT Γ-point phonons with their ground state, 3 runs (28 atoms, 24 k-points): 54 to 61 s each on 16 vCPUs (AMD EPYC), summing to 2.9 min.", "Together these used 99 vCPU-minutes."]}}